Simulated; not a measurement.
{"formula": "Li4Y3InS8", "space_group": "R-3m", "property": "relaxed structure and formation energy", "method": {"name": "r²SCAN", "program": "dft", "known_error": "On compounds other than oxides and halides in our tests, it missed measured formation enthalpies by 0.06 eV per atom and volumes by 1.6% on average. Its competing phases and elements may have used any of our builds. Put on one zero, their energies agreed within 0.13 meV per atom in nine of ten, but about one magnetic run in fifty ended in another state."}, "notes": ["A learned potential took the relaxation's first steps, and DFT finished it. No distortion of lower symmetry was looked for, except any that an order of spins or orbitals brings, so the crystal may be unstable against one.", "The hull is built from a list of measured and predicted phases of these elements, in the same method. Most of those were relaxed by a learned potential and then loosely by DFT, which in a few left the potential's cell as it was.", "In our tests the cohesive energies of 22 transition metals missed by 0.4 eV per atom on average, and a compound carries its elements' errors in proportion.", "A label such as Li1 counts that element's sites, in the structure's order.", "The formation energy is relative to bcc Li, hcp Y (ferromagnetic in r²SCAN, unlike the real metal; the moments lower that metal by about 40 meV per Y atom), tetragonal In and orthorhombic S₈.", "Our list of phases has no other structure of this formula, so none was compared.", "The gap in r²SCAN is typically 20 to 30% too narrow, by our tests."], "caution": "Some of these results are doubtful; see the notes after them.", "structure": {"cell": {"a": 7.731, "c": 18.578}, "sites": [["Li", "3a", 0, 0, 0], ["Li", "9e", 0.5, 0, 0], ["Y", "9d", 0.5, 0, 0.5], ["In", "3b", 0, 0, 0.5], ["S", "6c", 0, 0, 0.2498], ["S", "18h", 0.1628, 0.8372, 0.5831]], "relaxed_in": "r²SCAN", "before_relaxation": {"source": "a calculated one from the Alexandria database", "space_group": "R-3m", "cell": {"a": 7.755, "c": 18.608}, "sites": [["Li", "3a", 0, 0, 0], ["Li", "9e", 0.5, 0, 0], ["Y", "9d", 0.5, 0, 0.5], ["In", "3b", 0, 0, 0.5], ["S", "6c", 0, 0, 0.2501], ["S", "18h", 0.1633, 0.8367, 0.5837]]}}, "values": {"formation_energy_eV_per_atom": -1.848, "energy_above_hull_meV_per_atom": 28, "cohesive_energy_eV_per_atom": 4.64, "band_gap_eV": 1.63, "density_g_per_cm3": 3.45, "volume_Å3_per_atom": 20.03, "magnetic_order": "none", "dimensions_of_bonding": 3, "is_polar": false, "nearest_neighbours_Å": {"In–S": 2.67, "Li–S": 2.7, "Y–S": 2.71}, "neighbours": {"Li1": "6 S at 2.76 Å [LiS₆ octahedron]", "Li2": "6 S (4 at 2.70 and 2 at 2.72 Å) [LiS₆ octahedron]", "Y": "6 S (2 at 2.71 and 4 at 2.74 Å) [YS₆ octahedron]", "In": "6 S at 2.67 Å [InS₆ octahedron]", "S1": "3 Y at 2.71 Å and 3 Li at 2.72 Å", "S2": "1 In at 2.67 Å, 3 Li (2 at 2.70 and 1 at 2.76 Å) and 2 Y at 2.74 Å"}, "shortest_distances_of_other_pairs_Å": {"Li–Y": 3.82, "Li–In": 3.82, "Li–Li": 3.87, "Y–Y": 3.87, "Y–In": 3.87}, "lowest_mixture_of_other_formulas": [{"formula": "LiYS2", "space_group": "R-3m", "share_of_atoms": 0.75, "formation_energy_eV_per_atom": -2.123, "structure_is_from": "the Materials Project"}, {"formula": "LiInS2", "space_group": "Pna2_1", "share_of_atoms": 0.25, "formation_energy_eV_per_atom": -1.134, "structure_is_from": "the Materials Project"}], "energy_above_that_mixture_meV_per_atom": 28}, "notes_on_the_results": {"notes": ["Through its 6 S, Li1 shares edges with 6 Li and 6 Y, and corners with 6 In. Through its 6 S, Li2 shares edges with 6 Li, 4 Y and 2 In, and corners with 6 Y. Through its 6 S, Y shares edges with 6 Li, 4 Y and 2 In, and corners with 6 Li. Through its 6 S, In shares edges with 6 Li and 6 Y, and corners with 6 Li.", "No moments survive from a start with parallel spins.", "Whether the band gap is direct is left open, since the calculated cell is nearly 4 copies of a smaller one, whose bands it folds together."]}, "run_times": {"relaxation_and_ground_state": ["The learned potential PET-MAD, first guess at the structure, which DFT may not use (16 atoms): 11 s on 4 vCPUs (Intel Xeon).", "r²SCAN single point, 2 runs (16 atoms): 15 s (3×3×3 k-mesh, spin-polarised) and 17 s (5×5×5 k-mesh) on 4 vCPUs (Intel Xeon).", "r²SCAN relaxation (16 atoms, 3×3×3 k-mesh, 5 steps): 16 s on 4 vCPUs (Intel Xeon).", "r²SCAN single point with band energies (16 atoms, 3×3×3 k-mesh, bands at 49 k-points): 7 s on 16 vCPUs (Intel Xeon).", "r²SCAN single point with band energies (16 atoms, 3×3×3 k-mesh, bands at 15 k-points): 12 s on 4 vCPUs (Intel Xeon).", "Together these used 6.6 vCPU-minutes."]}}